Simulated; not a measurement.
{"formula": "Y6Ge2BiTe3", "space_group": "C2/m", "property": "orbital make-up of the electronic states", "method": {"name": "r²SCAN+rVV10, with Löwdin's projections of the states", "program": "our DFT code", "known_error": "In our tests on 61 crystals, our DFT code and VASP agreed within 0.05 eV on a centre and 1 point on a share nine times in ten, but another choice of orbitals often changes a share by 10 to 60% of itself, and typically moves a centre by 0.1 eV, or by 0.3 for an early metal's d and 0.7 for a metal's p."}, "notes": ["Our DFT code projects the states on free atoms' orbitals, made orthogonal by Löwdin's method, and our own script averages over energy, so counts and shares are approximate.", "A shell's centre is the mean energy of the middle 80% of its filled states, over all its element's atoms, and its marks are the means around their 10% and 90% points. Its count includes its share of the bonds, so a formally empty shell has one too.", "Energies are from the Fermi level, and states are counted down to −17 eV. A shell may have gaps between its marks, so its centre is a mean and needn't be a level. Weight in a distant band can pull a mark far out, and the centre too.", "Densities of states are of both spins, and are converged to about 5%, except beside narrow peaks and in dips. Those at the Fermi level are averaged over about 0.1 eV, so beside a steep edge they take in its tail.", "The rest of the states lies in shells that aren't named, such as most elements' outer s, or in no orbital, as between the atoms. Most metals' empty p shells aren't projected on, so their neighbours' counts and shares take in part of that weight.", "The d shell of Y is wide enough to take in part of the neighbours' states, so its weight in the filled states and at the Fermi level can be too high.", "These states are calculated without spin–orbit coupling, which would split Bi 6p and Te 5p."], "structure": {"cell": {"a": 18.842, "b": 4.284, "c": 8.674, "beta": 103.64}, "sites": [["Y", "4i", 0.1692, 0, 0.1112], ["Y", "4i", 0.1745, 0, 0.5676], ["Y", "4i", 0.4879, 0, 0.7454], ["Ge", "4i", 0.3319, 0, 0.6642], ["Bi", "2a", 0, 0, 0], ["Te", "2c", 0, 0, 0.5], ["Te", "4i", 0.3373, 0, 0.166]], "relaxed_in": "r²SCAN+rVV10", "starting_structure": "a calculated one from the Alexandria database"}, "values": {"filled_shells": {"Y 4d": {"electrons_per_atom": 2.0, "centre_eV": null, "lower_mark_eV": null, "upper_mark_eV": -0.9}, "Ge 4s": {"electrons_per_atom": 1.4, "centre_eV": -8.27, "lower_mark_eV": -8.6, "upper_mark_eV": -7.4}, "Ge 4p": {"electrons_per_atom": 3.3, "centre_eV": -1.84, "lower_mark_eV": -3.3, "upper_mark_eV": -1.2}, "Bi 6s": {"electrons_per_atom": 1.6, "centre_eV": -11.3, "lower_mark_eV": -11.4, "upper_mark_eV": -10.8}, "Bi 6p": {"electrons_per_atom": 3.8, "centre_eV": -2.66, "lower_mark_eV": -4.3, "upper_mark_eV": -1.6}, "Te 5s": {"electrons_per_atom": 1.7, "centre_eV": -12.29, "lower_mark_eV": -12.7, "upper_mark_eV": -11.7}, "Te 5p": {"electrons_per_atom": 4.6, "centre_eV": -3.95, "lower_mark_eV": -5.0, "upper_mark_eV": -2.5}}, "states_at_the_fermi_level_per_eV_per_atom": 0.2, "mean_states_per_eV_per_atom_in_ranges_from_the_fermi_level": {"−1.5 to 0 eV": 0.3, "−0.3 to 0 eV": 0.17, "0 to 0.3 eV": 0.29, "0 to 1.5 eV": 0.46}, "shares_at_the_fermi_level_percent": {"Y 4d": 82, "Te 5p": 5, "Ge 4p": 5, "Bi 6p": 3, "the rest": 4}, "states_at_the_fermi_level_per_eV_per_atom_of_its_element": {"Y 4d": 0.33, "Ge 4s": 0.001, "Ge 4p": 0.061, "Bi 6s": 0.001, "Bi 6p": 0.068, "Te 5s": 0.001, "Te 5p": 0.043}}, "ground_state": {"method": "r²SCAN+rVV10", "program": "our DFT code", "energy_above_hull_meV_per_atom": 2, "magnetic_order": "none"}, "notes_on_the_results": {"notes": ["Part of Y 4d lies far down, among the s bands, which pull its lower mark down to −8.2 eV, and can pull its centre too, which comes out at −2.91 eV, so neither is given as a value.", "Within 1.5 eV of the Fermi level the density of states, per eV and atom and averaged over about 0.1 eV, is highest (1.01) at the lower end of that range. Within 1.5 eV of the Fermi level it is lowest (0.085) at −0.65 eV."]}, "run_times": {"this_property": ["Our DFT code, r²SCAN+rVV10 single point with density of states (12 atoms, 405 k-points, 2,048-point k-mesh for the density of states): 1.7 min on 16 vCPUs (AMD EPYC)."]}}